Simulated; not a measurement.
{"formula": "CaRh2Ga9", "space_group": "P6/mmm", "property": "electric field gradients and quadrupole couplings", "method": {"name": "r²SCAN", "program": "dft", "known_error": "In our tests on 74 crystals, 83 quadrupole couplings of various elements lay typically 10% from the measured ones, and within 25% four times in five, though small ones can be far off."}, "notes": ["The gradients are for atoms at rest. Vzz is the tensor's principal value of largest size. A coupling is the size of eQVzz/h, for the isotope's tabulated quadrupole moment Q (Stone, IAEA, INDC(NDS)-0833, 2021). A site's number counts its element's sites in the structure's order."], "caution": "Some of these results are doubtful; see the notes after them.", "values": {"sites": {"Ca": {"Vzz_1e21_V_per_m2": -0.44, "asymmetry": 0.0, "isotope": "43Ca", "quadrupole_coupling_size_MHz": 0.431, "highest_NQR_line_MHz": 0.092}, "Rh": {"Vzz_1e21_V_per_m2": null}, "Ga1": {"Vzz_1e21_V_per_m2": -18.6, "asymmetry": 0.31, "Vzz_axis": "at right angles to c (towards a neighbouring Rh)", "isotope": "69Ga", "quadrupole_coupling_size_MHz": 76.7, "highest_NQR_line_MHz": 39.0}, "Ga2": {"Vzz_1e21_V_per_m2": 1.2, "asymmetry": 0.75, "Vzz_axis": "at right angles to c", "isotope": "69Ga", "quadrupole_coupling_size_MHz": 4.94, "highest_NQR_line_MHz": 2.69}}}, "structure": {"cell": {"a": 8.097, "c": 3.806}, "sites": [["Ca", "1a", 0, 0, 0], ["Rh", "2c", "1/3", "2/3", 0], ["Ga", "3f", 0.5, 0, 0], ["Ga", "6m", 0.2001, 0.4002, 0.5]], "relaxed_in": "r²SCAN", "starting_structure": "a calculated one from the Alexandria database"}, "ground_state": {"method": "r²SCAN", "program": "dft", "energy_above_hull_meV_per_atom": 55, "magnetic_order": "none"}, "notes_on_the_results": {"notes": ["In 10²¹ V/m², Vzz comes out as −0.17 (asymmetry 0.00) at Rh. That isn't given as a value, since it changes much with the k-points.", "By Löwdin's projections, Ga1's p orbital along the axis of Vzz holds 0.84 electrons, and the two across it 0.58 each on average; Ga2's p orbital along the axis of Vzz holds 0.68 electrons, and the two across it 0.72 each on average. These counts move charge from anions to cations, so they compare only between sites with like neighbours, and to about 0.03 electron. In our tests such counts followed large changes of a gradient, but not always those of about 10%.", "At Ca, a coarser mesh of k-points may change the gradient by up to a quarter, or by 0.04 × 10²¹ V/m² where it is small."]}, "run_times": {"this_property": ["r²SCAN single point with electric field gradients (12 atoms, 1,088 k-points): 11 s on 16 vCPUs (AMD EPYC).", "r²SCAN single point with electric field gradients (12 atoms, 468 k-points): 17 s on 4 vCPUs (AMD EPYC).", "r²SCAN single point (12 atoms, 468 k-points): 36 s on 4 vCPUs (AMD EPYC).", "Together these used 6.5 vCPU-minutes."]}}